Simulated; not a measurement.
{"formula": "CuReO3F2", "space_group": "P2_1/m", "property": "Bader charges", "method": {"name": "r²SCAN, with Bader's analysis of the density", "program": "our DFT code", "known_error": "In our tests on over 100 crystals, our DFT code's and VASP's mean charges of an element differed by 0.01 e in the median, and by about 0.3 e at most, in perchlorates, where our DFT code's match a calculation with all the electrons."}, "notes": ["Sites are numbered by element in the order of the structure's list, and are given only where an element's atoms differ by 0.05 e or more.", "A Bader charge is not an oxidation state: in a salt it's usually smaller, and in an alloy it also counts how the atoms share the space.", "Our own script averages the atoms' charges, and gives any maximum of the density on a bond between two like atoms of a non-metal or metalloid to those atoms.", "The values leave out spin–orbit coupling.", "The remaining notes are on the crystal's structure and ground state.", "r²SCAN binds monovalent Cu in oxides too weakly against divalent Cu and the metal, by about 0.1 eV for each Cu atom in our test against measurement. So it makes Cu₂O unstable against CuO and Cu, though the real one is stable.", "r²SCAN puts Cu's and Ag's filled d levels too high, so such a compound's gap is typically 0.8 to 1.5 eV too narrow, and can close."], "values": {"mean_charges_e": {"Cu": 1.1, "Re": 3.1, "O": -0.93, "F": -0.71}, "charges_of_unlike_sites_e": {"O1": -1.0, "O2": -0.89}, "mean_basin_volumes_Å3": {"Cu": 11.3, "Re": 9.2, "O": 14.5, "F": 13.4}}, "structure": {"cell": {"a": 3.784, "b": 9.726, "c": 5.293, "beta": 111.16}, "sites": [["Cu", "2a", 0, 0, 0], ["Re", "2e", 0.3112, 0.25, 0.5211], ["O", "2e", 0.8012, 0.25, 0.5692], ["O", "4f", 0.1561, 0.1126, 0.2982], ["F", "4f", 0.4251, 0.1204, 0.8301]], "relaxed_in": "r²SCAN", "starting_structure": "a calculated one, made by putting other elements into a structure from the Materials Project or the Crystallography Open Database and relaxing it with the learned potential PET-OMat"}, "ground_state": {"method": "r²SCAN", "program": "our DFT code", "energy_above_hull_meV_per_atom": 35, "magnetic_order": "none"}, "run_times": {"this_property": ["Our DFT code, r²SCAN single point with Bader charges (14 atoms, 216 k-points): 55 s on 4 vCPUs (Intel Xeon)."]}}